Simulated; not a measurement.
{"formula": "Y3CuAl4", "space_group": "Pmmn", "property": "electric field gradients and quadrupole couplings", "method": {"name": "r²SCAN", "program": "dft", "known_error": "In our tests on 74 crystals, 83 quadrupole couplings of various elements lay typically 10% from the measured ones, and within 25% four times in five, though small ones can be far off."}, "notes": ["The gradients are for atoms at rest. Vzz is the tensor's principal value of largest size. A coupling is the size of eQVzz/h, for the isotope's tabulated quadrupole moment Q (Stone, IAEA, INDC(NDS)-0833, 2021). A site's number counts its element's sites in the structure's order."], "caution": "Some of these results are doubtful; see the notes after them.", "values": {"sites": {"Y1": {"Vzz_1e21_V_per_m2": 7.47, "asymmetry": 0.88}, "Y2": {"Vzz_1e21_V_per_m2": -5.58, "asymmetry": 0.59}, "Cu": {"Vzz_1e21_V_per_m2": -0.97, "asymmetry": 0.46, "Vzz_axis": "along c", "isotope": "63Cu", "quadrupole_coupling_size_MHz": 5.18, "highest_NQR_line_MHz": 2.68}, "Al1": {"Vzz_1e21_V_per_m2": 1.85, "asymmetry": 0.95, "isotope": "27Al", "quadrupole_coupling_size_MHz": 6.55, "highest_NQR_line_MHz": 1.75}, "Al2": {"Vzz_1e21_V_per_m2": 0.87, "asymmetry": 0.74, "isotope": "27Al", "quadrupole_coupling_size_MHz": 3.09, "highest_NQR_line_MHz": 0.854}}}, "structure": {"origin_choice": 2, "cell": {"a": 5.537, "b": 10.786, "c": 5.888}, "sites": [["Y", "2a", 0.25, 0.25, 0.061], ["Y", "4e", 0.25, 0.5081, 0.6776], ["Cu", "2b", 0.25, 0.75, 0.823], ["Al", "4e", 0.25, 0.6095, 0.1628], ["Al", "4f", 0.0068, 0.25, 0.539]], "relaxed_in": "r²SCAN", "starting_structure": "a calculated one from the Alexandria database"}, "ground_state": {"method": "r²SCAN", "program": "dft", "energy_above_hull_meV_per_atom": 97, "magnetic_order": "none"}, "notes_on_the_results": {"notes": ["By Löwdin's projections, Cu's d orbitals hold 9.68 electrons, and dxy + dx²−y² − (dxz + dyz)/2 − dz² is 0.00, with z along the axis of Vzz. These counts move charge from anions to cations, so they compare only between sites with like neighbours, and to about 0.03 electron. A positive imbalance makes Vzz more positive, but uneven p orbitals, which aren't counted, often outweigh it.", "At Y1, Y2, Al1 and Al2, a coarser mesh of k-points may change the gradient by up to a quarter, or by 0.04 × 10²¹ V/m² where it is small.", "Where the asymmetry is near 1, Vzz's sign and axis say little."]}, "run_times": {"this_property": ["r²SCAN single point with electric field gradients, 2 runs (16 atoms): 13 s (280 k-points) and 20 s (540 k-points) on 16 vCPUs (Intel Xeon).", "r²SCAN single point (16 atoms, 280 k-points): 20 s on 16 vCPUs (Intel Xeon).", "Together these used 14 vCPU-minutes."]}}